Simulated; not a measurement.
{"formula": "HfNi6Si4", "space_group": "P-6m2", "property": "optical response and colour of a metal", "method": {"name": "r²SCAN", "program": "dft", "known_error": "In our tests on 21 metals, its reflectance near 633 nm missed the measured one by 4 percentage points in the median, but by 19 to 28 in copper, TiN and AuAl₂, and in an earlier test by 38 in VN."}, "notes": ["The spectrum is that of independent particles, without local fields or spin–orbit coupling. The free electrons' damping isn't calculated, but taken as 0.1 eV. The transitions between bands are smeared by 0.1 eV, and their lifetimes, which would smooth peaks and dips, are left out.", "A reflectance is a flat surface's at normal incidence, and the colour is that of its mirror reflection in daylight. They and ε are means over polarisations. The film is free-standing and has that mean ε, and the sunlight is AM1.5G. The sphere is far smaller than the wavelength, and a value for a range is a mean over photon energy.", "The lowest plasmon is taken as the first energy at which ε₁ rises through zero with an ε₂ under 2, or under 5 if that zero is sharp. The strongest peak of energy loss can lie far higher. Over 8 eV ε₁ often grazes zero, so the plasmon can be many eV wide, and another zero could have counted. Its energy hasn't been tested against measurement."], "values": {"unscreened_plasma_energy_of_free_electrons_eV": 3.14, "least_unscreened_plasma_energy_over_polarisations_eV": 2.86, "polarisation_of_plasmon_and_onset": "along c", "lowest_plasmon_eV": 19.54, "interband_onset_eV": null, "reflectance_percent": {"450 nm": 45, "550 nm": 46, "633 nm": 49, "650 nm": 49}, "permittivity_at_633_nm": {"ε1": 4.2, "ε2": 19}, "interband_ε2": {"0.5 eV": 47, "0.75 eV": 39, "1 eV": 24, "1.25 eV": 23, "1.5 eV": 22, "2 eV": 18, "3 eV": 13, "5 eV": 10}, "colour_CIELAB": {"L*": 74, "a*": 1, "b*": 2, "C*": 2}, "sunlight_absorbed_by_an_opaque_piece_percent": 48, "daylight_through_a_10_nm_film_percent": 27, "width_of_hyperbolic_range_eV": 0.0, "absorption_of_a_small_sphere_in_water_um2_per_um3": {"400 to 700 nm": 14, "700 to 1350 nm": 5.7}, "mean_interband_ε2_from_800_to_2500_nm": 30}, "structure": {"cell": {"a": 6.523, "c": 3.567}, "sites": [["Hf", "1a", 0, 0, 0], ["Ni", "3j", 0.5346, 0.4654, 0], ["Ni", "3k", 0.2012, 0.7988, 0.5], ["Si", "1c", "1/3", "2/3", 0], ["Si", "3k", 0.8074, 0.1926, 0.5]], "relaxed_in": "r²SCAN", "starting_structure": "a calculated one from the Alexandria database"}, "ground_state": {"method": "r²SCAN", "program": "dft", "energy_above_hull_meV_per_atom": 0, "magnetic_order": "none"}, "notes_on_the_results": {"notes": ["The free electrons' plasma energy is 3.14 eV (2.9 across c and 3.6 along c). The plasmon is given for light polarised along c, where the crystal conducts best. That polarisation's ε₁ first rises through zero at 1.06 eV, but with an ε₂ of 16 that is too damped to count as a plasmon. The lowest zero that is sharp, or has little loss, is the plasmon at 19.54 eV.", "For light polarised along c, the ε₂ of the transitions between bands is already over 1 at 0.3 eV, the lowest energy that is looked at, so no onset is given. A clear window, in which it stays under 1 just above the plasmon, is looked for only where the plasmon lies under 5 eV.", "At 633 nm, depending on the polarisation, it reflects 47% across c and 53% along c, a contrast of 6 points.", "The absorption of a small sphere of it in water has no strong, clear peak between 0.5 and 5 eV, but rises to 42 μm² per μm³ by 5 eV. The sphere's plasmon needs ε₁ near −3.5 and a small ε₂.", "From 3.55 eV to 4.03 eV, ε₁ is negative for one polarisation and positive for another, and that is the widest of several such stretches. But to count as hyperbolic it has to be larger in size than ε₂ in both, and no such range is 0.05 eV wide. Within that stretch it comes nearest at 3.84 eV, where ε is 3.5 + 12i across c and −0.83 + 12i along c."]}, "run_times": {"this_property": ["r²SCAN single point with independent-particle optics (11 atoms, 588 k-points, 156 bands, k·p interpolation between the k-points): 2.2 min on 4 vCPUs (AMD EPYC)."]}}